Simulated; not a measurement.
{"formula": "Ba3BPS7", "space_group": "Pnma", "property": "large polarons", "method": {"name": "r²SCAN+rVV10, by Fröhlich's model and Feynman's solution of it, from the band masses, the Born charges and the vibrations at Γ, with the response to a field in r²SCAN", "program": "dft", "known_error": "In our tests on six simple semiconductors and halides, the electrons' coupling lay within 20% of the value that follows from measurements in five (listed by Devreese, arXiv:cond-mat/0004497) and was half of it in CuCl (whose measured phonon we took from memory), and holes, edges of d or f bands and compounds of Pb, Bi or Po weren't tested."}, "notes": ["Masses are in electron masses, at the polar phonons' energy from each band edge, and α is the Fröhlich coupling. The model leaves out short-range forces, which can trap a carrier whatever its α.", "Here k is in the reciprocal vectors of the cell that is given.", "The remaining notes are on the crystal's structure and ground state.", "The gap in r²SCAN+rVV10 is typically 20 to 30% too narrow, by our tests."], "values": {"electron_frohlich_coupling": 3.07, "electron_polaron_binding_meV": 72, "electron_polaron_mass_m_e": 1.7, "hole_frohlich_coupling": 4.02, "hole_polaron_binding_meV": 98, "hole_polaron_mass_m_e": null, "mean_longitudinal_polar_phonon_meV": 22}, "structure": {"cell": {"a": 8.809, "b": 6.583, "c": 21.145}, "sites": [["Ba", "4c", 0.0054, 0.25, 0.1016], ["Ba", "4c", 0.4125, 0.25, 0.7753], ["Ba", "4c", 0.4891, 0.25, 0.076], ["B", "4c", 0.2599, 0.25, 0.2259], ["P", "4c", 0.2401, 0.25, 0.9433], ["S", "4c", 0.0939, 0.25, 0.8685], ["S", "4c", 0.2067, 0.25, 0.3094], ["S", "4c", 0.4655, 0.25, 0.9189], ["S", "8d", 0.213, 0.5023, 0.998], ["S", "8d", 0.2215, 0.5152, 0.6814]], "relaxed_in": "r²SCAN+rVV10", "starting_structure": "a measured one from the Crystallography Open Database"}, "ground_state": {"method": "r²SCAN+rVV10", "program": "dft", "energy_above_hull_meV_per_atom": 0, "magnetic_order": "none"}, "notes_on_the_results": {"notes": ["ε∞ is 4.57 and ε₀ is 11.3, and 1/ε∞ − 1/ε₀, as a mean over directions, is 0.129. The longitudinal polar modes that screen most lie between 9 and 72 meV. One mean stands for them only roughly.", "Electrons, at a point near k = (0.19, 0, 0.01): the conductivity mass is 0.83, and α uses ⟨√m⟩² = 0.85. Summed over the polar modes, α is 3.07, and with a mean phonon of 22 meV the length √(ħ/2mω) is 14.1 Å. The polaron is bound by 72.2 meV, and its mass is 1.7. With the band's anisotropy, the coupling adds to the polaron's mass, to first order, as α = 3.41 would in a round band.", "Holes, at a point near k = (0.25, 0, 0): the conductivity mass is 1.0, and α uses ⟨√m⟩² = 1.5. Summed over the polar modes, α is 4.02, and with a mean phonon of 23 meV the length √(ħ/2mω) is 10.5 Å. The polaron is bound by 97.5 meV, and its mass is 4.7. With the band's anisotropy, the coupling adds to the polaron's mass, to first order, as α = 6.29 would in a round band. By direction and band, the masses run from about 0.41 to 4.8 or more, so one mass stands for them only roughly. The polaron's mass counts as no value, since at so strong a coupling it rises steeply with any error in α, and the carrier may trap itself. The conductivity mass and the polaron's mass are unsure, since they depend on how the band is interpolated and averaged between the calculated directions.", "Each band within 0.12 eV of an edge is calculated out to 0.4 Å⁻¹ from it, and interpolated smoothly between the calculated directions. The conductivity mass is from the carriers' mean squared speed in those bands, by Boltzmann's weights. Their kT is set to two fifths of the phonons' energy, so that a parabolic band's current would be carried at that energy.", "For the coupling and the range of masses, a band is taken as a parabola in each direction, which understates α and the polaron's mass where it flattens further out. Where it doesn't reach the phonons' energy, the parabola is fitted where it comes nearest to that, and is rough. In the coupling, a split-off band counts by its Boltzmann factor at 300 K, or is left out if it's over 0.04 eV away and flat in some direction. A polaron's mass is the conductivity mass times the factor that Feynman's whole solution gives for the ellipsoid that best fits its band."]}, "run_times": {"this_property": ["r²SCAN+rVV10 finite-difference Γ-point phonons with their ground state (48 atoms, 12 k-points): 9.9 min on 16 vCPUs (AMD EPYC).", "r²SCAN DFPT permittivity and Born charges with their ground state (48 atoms, 12 k-points, further k-points of its own for the field's response): 2.6 min on 16 vCPUs (AMD EPYC).", "r²SCAN+rVV10 single point with band energies, 3 runs (48 atoms, 12 k-points): from 13 s (bands at 1 k-point) to 1.8 min (bands at 197 k-points) on 16 vCPUs (AMD EPYC), summing to 3.4 min.", "Together these used 4.2 vCPU-hours."]}}